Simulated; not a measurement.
{"formula": "Zr3Rh2PdIn2Al", "space_group": "Amm2", "property": "electric field gradients and quadrupole couplings", "method": {"name": "r²SCAN", "program": "our DFT code", "known_error": "In our tests on 74 crystals, 83 quadrupole couplings of various elements lay typically 10% from the measured ones, and within 25% four times in five, though small ones can be far off."}, "notes": ["The gradients are for atoms at rest. Vzz is the tensor's principal value of largest size. A coupling is the size of eQVzz/h, for the isotope's tabulated quadrupole moment Q (Stone, IAEA, INDC(NDS)-0833, 2021). A site's number counts its element's sites in the structure's order.", "Spin–orbit coupling is left out, which can move the gradients at and beside In. In our tests it moved some heavy elements' by next to nothing, and Bi's in Bi₂Se₃ by over half.", "The gradient at Pd is what is left of large parts that cancel. In our repeats of gradients over 0.3 × 10²¹ V/m² that passed our other checks, our DFT code's and VASP's sizes differed by over a quarter at 3 of 36 sites of Pd and 12 of 55 of Pt."], "caution": "Some of these results are doubtful; see the notes after them.", "values": {"sites": {"Zr1": {"Vzz_1e21_V_per_m2": 6.44, "asymmetry": 0.18, "isotope": "91Zr", "quadrupole_coupling_size_MHz": 27.4, "highest_NQR_line_MHz": 8.17}, "Zr2": {"Vzz_1e21_V_per_m2": 3.19, "asymmetry": 0.14, "isotope": "91Zr", "quadrupole_coupling_size_MHz": 13.6, "highest_NQR_line_MHz": 4.06}, "Rh": {"Vzz_1e21_V_per_m2": 16.0, "asymmetry": 0.47}, "Pd": {"Vzz_1e21_V_per_m2": 7.98, "asymmetry": 0.06, "isotope": "105Pd", "quadrupole_coupling_size_MHz": 127, "highest_NQR_line_MHz": 38.2}, "In": {"Vzz_1e21_V_per_m2": 8.96, "asymmetry": 0.47, "isotope": "115In", "quadrupole_coupling_size_MHz": 167, "highest_NQR_line_MHz": 27.4}, "Al": {"Vzz_1e21_V_per_m2": 1.01, "asymmetry": 0.26, "Vzz_axis": "along a", "isotope": "27Al", "quadrupole_coupling_size_MHz": 3.6, "highest_NQR_line_MHz": 1.06}}}, "structure": {"cell": {"a": 3.416, "b": 13.106, "c": 7.436}, "sites": [["Zr", "2a", 0, 0, 0], ["Zr", "4d", 0, 0.1957, 0.378], ["Rh", "4e", 0.5, 0.1613, 0.0993], ["Pd", "2a", 0, 0, 0.566], ["In", "4e", 0.5, 0.1342, 0.7234], ["Al", "2b", 0.5, 0, 0.319]], "relaxed_in": "r²SCAN", "starting_structure": "a calculated one from the Open Quantum Materials Database"}, "ground_state": {"method": "r²SCAN", "program": "our DFT code", "energy_above_hull_meV_per_atom": 3, "magnetic_order": "none"}, "notes_on_the_results": {"notes": ["By Löwdin's projections, Al's p orbital along the axis of Vzz holds 0.77 electrons, and the two across it 0.83 each on average. These counts move charge from anions to cations, so they compare only between sites with like neighbours, and to about 0.03 electron. In our tests an imbalance of under 0.2 electron followed the gradient poorly.", "At Zr1, Zr2, Rh, Pd and In, a coarser mesh of k-points may change the gradient by up to a quarter, or by 0.04 × 10²¹ V/m² where it is small."]}, "run_times": {"this_property": ["Our DFT code, r²SCAN single point with electric field gradients, 2 runs (9 atoms): 20 s (1,200 k-points) and 31 s (2,304 k-points) on 16 vCPUs (AMD EPYC).", "Our DFT code, r²SCAN single point (9 atoms, 540 k-points): 40 s on 4 vCPUs (AMD EPYC).", "Together these used 16 vCPU-minutes."]}}